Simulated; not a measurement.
{"formula": "C3H20Cl2N2O5Pt", "space_group": "P-1", "property": "relaxed structure and formation energy", "method": {"name": "r²SCAN+rVV10", "program": "dft", "known_error": "On molecular and organic crystals with hydrogen in our tests, none with a Hubbard U, it put 14 formation energies 0.1 eV per atom below their measured enthalpies, and made volumes 5% too small, on average. Its competing phases and elements may have used any of our builds. Put on one zero, their energies agreed within 0.13 meV per atom in nine of ten, but about one magnetic run in fifty ended in another state."}, "notes": ["The values with spin–orbit coupling rest on a further run, with no atom moved. All the others leave it out.", "The hull is built from a list of measured and predicted phases of these elements, in the same method. Most of those were relaxed by a learned potential and then loosely by DFT, which in a few left the potential's cell as it was.", "In our tests the cohesive energies of 22 transition metals missed by 0.4 eV per atom on average, and a compound carries its elements' errors in proportion.", "The formation energy leaves out zero-point energy, which matters with so much hydrogen, and in our tests those of compounds rich in N–H bonds lay 0.06 to 0.19 eV per atom below their measured enthalpies.", "The cohesive energy is relative to free atoms, and not to free molecules.", "An organic compound can lie far above the hull and still keep, since its bonds change only over high barriers.", "The groups are judged by their atoms' distances, and leave out bonds to metals.", "A label such as N1 counts that element's sites, in the structure's order.", "The formation energy is relative to N₂ molecules, H₂ molecules, fcc Pt, graphite, O₂ molecules and Cl₂ molecules.", "In a crystal of molecules, the gap in r²SCAN+rVV10 was typically 35 to 45% narrower than by G₀W₀ in our tests."], "structure": {"cell": {"a": 6.285, "b": 7.955, "c": 13.052, "alpha": 79.04, "beta": 77.01, "gamma": 73.5}, "sites": [["N", "2i", 0.1517, 0.3348, 0.1941], ["N", "2i", 0.1607, 0.2841, 0.6053], ["H", "2i", 0.0254, 0.2862, 0.1813], ["H", "2i", 0.0287, 0.1467, 0.0468], ["H", "2i", 0.055, 0.0547, 0.6811], ["H", "2i", 0.1273, 0.7949, 0.4013], ["H", "2i", 0.1332, 0.0715, 0.5402], ["H", "2i", 0.2126, 0.3951, 0.1205], ["H", "2i", 0.1608, 0.3584, 0.5303], ["H", "2i", 0.1934, 0.7028, 0.9327], ["H", "2i", 0.2312, 0.1746, 0.8954], ["H", "2i", 0.2653, 0.1219, 0.3071], ["H", "2i", 0.241, 0.4347, 0.9238], ["H", "2i", 0.3557, 0.4479, 0.3663], ["H", "2i", 0.4676, 0.4159, 0.955], ["H", "2i", 0.3818, 0.0902, 0.1715], ["H", "2i", 0.3588, 0.3848, 0.7751], ["H", "2i", 0.2137, -0.0199, 0.9298], ["H", "2i", 0.4756, 0.2292, 0.2344], ["H", "2i", 0.4061, 0.1247, 0.6928], ["H", "2i", 0.4778, 0.118, 0.5532], ["H", "2i", 0.4868, 0.3061, 0.6046], ["Pt", "2i", -0.0031, 0.4734, 0.7083], ["C", "2i", 0.047, 0.1446, 0.6071], ["C", "2i", 0.3306, 0.1842, 0.2292], ["C", "2i", 0.3982, 0.203, 0.6151], ["O", "2i", 0.1088, 0.8141, 0.8987], ["O", "2i", 0.2104, 0.4234, 0.3961], ["O", "2i", 0.2106, 0.3734, 0.8121], ["O", "2i", 0.3077, 0.4666, 0.9771], ["O", "2i", 0.2455, 0.0778, 0.9545], ["Cl", "2i", 0.2462, 0.6935, 0.1918], ["Cl", "2i", 0.235, 0.6486, 0.6154]], "relaxed_in": "r²SCAN+rVV10", "before_relaxation": {"source": "a measured one from the Crystallography Open Database", "space_group": "P-1", "cell": {"a": 6.197, "b": 8.163, "c": 12.978, "alpha": 77.61, "beta": 82.59, "gamma": 74.23}, "sites": [["N", "2i", 0.1163, 0.359, 0.1977], ["N", "2i", 0.1762, 0.2831, 0.6104], ["H", "2i", 0.0077, 0.3066, 0.1889], ["H", "2i", 0.0367, 0.1254, 0.0495], ["H", "2i", 0.0854, 0.062, 0.6824], ["H", "2i", 0.0924, 0.8111, 0.3968], ["H", "2i", 0.1392, 0.0759, 0.5573], ["H", "2i", 0.1569, 0.4165, 0.1321], ["H", "2i", 0.1654, 0.3469, 0.5419], ["H", "2i", 0.1817, 0.7377, 0.9292], ["H", "2i", 0.2638, 0.1541, 0.9073], ["H", "2i", 0.2774, 0.1617, 0.3069], ["H", "2i", 0.3062, 0.4347, 0.9396], ["H", "2i", 0.3202, 0.4576, 0.376], ["H", "2i", 0.3449, 0.5849, 0.9617], ["H", "2i", 0.3596, 0.1382, 0.1877], ["H", "2i", 0.379, 0.3774, 0.7917], ["H", "2i", 0.4386, 0.0389, 0.9633], ["H", "2i", 0.4392, 0.2733, 0.2375], ["H", "2i", 0.4416, 0.1342, 0.6917], ["H", "2i", 0.4804, 0.135, 0.5673], ["H", "2i", 0.4964, 0.2991, 0.6119], ["Pt", "2i", 0.0262, 0.46, 0.7087], ["C", "2i", 0.0679, 0.1403, 0.6136], ["C", "2i", 0.3148, 0.2214, 0.2357], ["C", "2i", 0.4191, 0.2064, 0.6213], ["O", "2i", 0.0833, 0.8373, 0.9068], ["O", "2i", 0.1954, 0.438, 0.4003], ["O", "2i", 0.2539, 0.3604, 0.8178], ["O", "2i", 0.2823, 0.4988, 0.9906], ["O", "2i", 0.2933, 0.0595, 0.9583], ["Cl", "2i", 0.2016, 0.7087, 0.1952], ["Cl", "2i", 0.2456, 0.6412, 0.6189]]}}, "values": {"formation_energy_eV_per_atom": -0.611, "energy_above_hull_meV_per_atom": 150, "cohesive_energy_eV_per_atom": 3.71, "band_gap_eV": 2.39, "gap_is_direct": true, "least_direct_gap_eV": 2.39, "density_g_per_cm3": 2.37, "volume_Å3_per_atom": 9.15, "magnetic_order": "none", "formation_energy_with_spin_orbit_eV_per_atom": -0.613, "band_gap_with_spin_orbit_eV": 2.39, "least_direct_gap_with_spin_orbit_eV": 2.39, "covalent_groups_of_non_metals_per_formula_unit": {"CH5N": 1, "C2H7N": 1, "H2O": 3, "OH": 2}, "dimensions_of_bonding": 0, "is_polar": false, "nearest_neighbours_Å": {"H–O": 0.97, "N–H": 1.03, "H–C": 1.09, "Pt–O": 2.0, "Pt–Cl": 2.32}, "neighbours": {"N1": "2 H at 1.03 Å (104° apart), 1 C at 1.47 Å and 1 Pt at 2.05 Å (C–N–Pt 118°)", "N2": "1 H at 1.04 Å, 2 C at 1.47 Å (C–N–C 110°) and 1 Pt at 2.10 Å", "H1 and H6": "1 N at 1.03 Å, facing 1 O at 1.86 to 1.88 Å (N–H···O 154 to 168°)", "H2, H9 and H11": "1 O at 0.98 to 1.00 Å, facing 1 O at 1.64 to 1.73 Å (O–H···O 162 to 177°)", "H3, H4, H5, H10, H14, H17, H18, H19 and H20": "1 C at 1.09 Å", "H7": "1 N at 1.04 Å, facing 1 O at 1.71 Å (N–H···O 163°)", "H8 and H16": "1 O at 0.98 Å, facing 1 O at 1.78 to 1.84 Å (O–H···O 164 to 170°)", "H12": "1 O at 0.97 Å, facing 1 Cl at 2.52 Å (O–H···Cl 143°)", "H13": "1 O at 0.97 Å, facing 1 O at 2.30 Å (O–H···O 113°)", "H15": "1 O at 0.97 Å, facing 1 Cl at 2.50 Å (O–H···Cl 139°)", "Pt": "2 O at 2.00 and 2.02 Å, 2 N at 2.05 and 2.10 Å and 2 Cl at 2.32 Å [PtO₂N₂Cl₂ octahedron, angles 85 to 95°]", "C1, C2 and C3": "3 H at 1.09 Å and 1 N at 1.47 Å", "O1, O4 and O5": "2 H at 0.97 to 1.00 Å (102 to 105° apart)", "O2 and O3": "1 H at 0.97 Å and 1 Pt at 2.00 to 2.02 Å", "Cl1 and Cl2": "1 Pt at 2.32 Å"}, "lowest_mixture_of_other_formulas": [{"formula": "H2O", "space_group": "R-3", "share_of_atoms": 0.455, "formation_energy_eV_per_atom": -1.067, "structure_is_from": "the Materials Project"}, {"formula": "NH4Cl", "space_group": "P-43m", "share_of_atoms": 0.364, "formation_energy_eV_per_atom": -0.706, "structure_is_from": "the Materials Project"}, {"formula": "CH4", "space_group": "I-43m", "share_of_atoms": 0.076, "formation_energy_eV_per_atom": -0.258, "structure_is_from": "the Materials Project"}, {"formula": "C", "share_of_atoms": 0.076}, {"formula": "Pt", "share_of_atoms": 0.03}], "energy_above_that_mixture_meV_per_atom": 150}, "measured": ["The calculation began from the structure of COD 7014361 (Cubo et al., Dalton Transactions, 2010, doi:10.1039/c0dt00565g).", "Measured: volume 9.32 Å³/atom (150 K, diffraction)."], "notes_on_the_results": {"notes": ["DFT reaches this structure both by itself and after a learned potential has taken the relaxation's first steps. No distortion of lower symmetry was looked for, except any that an order of spins or orbitals brings, so the crystal may be unstable against one.", "The strongest bonds, judged by their lengths, form separate PtC₃O₂N₂H₁₄Cl₂ and H₂O groups, and the shortest contact between those is H–O at 1.64 Å. That joins two of one kind of part, and not parts of different kinds. Between atoms other than H it is O–O at 2.64 Å.", "No moments survive from a start with parallel spins.", "The band gap is direct, at the zone-boundary point k = (0.5, 0, 0). The conduction bands are as low at the zone-boundary point k = (0.5, 0, 0.5), to within 0.01 eV. Here k is in the reciprocal axes of the conventional cell."]}, "run_times": {"relaxation_and_ground_state": ["The learned potential PET-MAD, first guess at the structure, which DFT may not use (66 atoms): 50 s on 4 vCPUs (Intel Xeon).", "r²SCAN+rVV10 single point, 3 runs (66 atoms): from 6 s (12 k-points) to 15 s (18 k-points, spin-polarised) on 16 vCPUs (AMD EPYC), summing to 36 s.", "r²SCAN+rVV10 relaxation, 3 runs (66 atoms): from 27 s (72 k-points, 2 steps) to 79 s (12 k-points, 22 steps) on 16 vCPUs, summing to 2.9 min.", "r²SCAN+rVV10 single point with band energies, 2 runs (66 atoms, 18 k-points): 14 s (bands at 30 k-points) and 21 s (bands at 54 k-points) on 16 vCPUs (AMD EPYC).", "r²SCAN+rVV10+SOC single point with band energies (66 atoms, 12 k-points, bands at 13 k-points): 22 s on 16 vCPUs (AMD EPYC).", "Together these used 74 vCPU-minutes."]}}